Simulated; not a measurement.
{"formula": "Ag2CdGeTe3Se", "space_group": "Cm", "property": "Raman spectrum", "method": {"name": "harmonic modes at Γ, from force constants by displacements in r²SCAN+rVV10, and Born charges and Raman tensors by perturbation theory in r²SCAN, with Placzek's formula for a powder's areas at 532 nm and 300 K, off resonance", "program": "The DFT code, with our own scripts for the modes, their symmetries and their areas", "known_error": "In our tests on 40 insulators, half of 110 measured Raman lines were met within 1.4%, and nine in ten within 7%."}, "notes": ["Those differ slightly, which adds to the error of any difference between the runs, and can by itself fail a check.", "Strongest means of largest area. Widths aren't calculated, and a narrow line may stand taller.", "Only a few kinds of bond are examined in naming a mode's motion, so it may also stretch others.", "Stability away from Γ wasn't calculated.", "The values leave out spin–orbit coupling.", "The remaining notes are on the crystal's structure and ground state.", "The ground state's two gaps alone don't show whether spin–orbit coupling has inverted the bands.", "r²SCAN+rVV10 puts Cu's and Ag's filled d levels too high, so such a compound's gap is typically 0.6 to 1.1 eV too narrow, and can close.", "With spin–orbit coupling a gap in r²SCAN+rVV10 is usually too narrow, unless the bands are inverted, so it needn't be nearer the real one than the gap without."], "caution": "Some of these results are doubtful; see the notes after them.", "structure": {"cell": {"a": 8.714, "b": 8.848, "c": 7.561, "beta": 124.39}, "sites": [["Ag", "4b", 0, 0.2339, 0], ["Cd", "2a", 0.5094, 0, 0.4776], ["Ge", "2a", 0.0196, 0, 0.4802], ["Te", "2a", 0.6554, 0, 0.2217], ["Te", "4b", 0.1229, 0.234, 0.7317], ["Se", "2a", 0.1312, 0, 0.2537]], "relaxed_in": "r²SCAN+rVV10", "starting_structure": "a calculated one from the Open Quantum Materials Database"}, "values": {"lines_allowed_by_symmetry": 21, "strongest_line_cm-1": null, "strongest_line_percent_of_area": null, "strongest_line_efficiency_1e-9_per_cm_per_sr": null, "total_efficiency_1e-9_per_cm_per_sr": null, "lines": [{"frequency_cm-1": 23, "symmetry": "A″", "area_percent_of_strongest": null, "kinetic_energy_and_motion": "Ag 41%, Te 35%, Cd 21%"}, {"frequency_cm-1": 26, "symmetry": "A′", "area_percent_of_strongest": null, "kinetic_energy_and_motion": "Te 30%, Ag 30%, Cd 29%"}, {"frequency_cm-1": 34, "symmetry": "A″", "area_percent_of_strongest": null, "kinetic_energy_and_motion": "Ag 64%, Te 23%"}, {"frequency_cm-1": 55, "symmetry": "A″", "area_percent_of_strongest": null, "kinetic_energy_and_motion": "Ag 54%, Te 35%"}, {"frequency_cm-1": 56, "symmetry": "A′", "area_percent_of_strongest": null, "kinetic_energy_and_motion": "Ag 48%, Te 22%"}, {"frequency_cm-1": 57, "symmetry": "A′", "area_percent_of_strongest": null, "kinetic_energy_and_motion": "Cd 43%, Te 24%, Ge 15%"}, {"frequency_cm-1": 107, "symmetry": "A′", "area_percent_of_strongest": null, "kinetic_energy_and_motion": "Ag 64%, Te 26%"}, {"frequency_cm-1": 112, "symmetry": "A″", "area_percent_of_strongest": null, "kinetic_energy_and_motion": "Ag 40%, Cd 29%, Te 24%"}, {"frequency_cm-1": 115, "symmetry": "A′", "area_percent_of_strongest": null, "kinetic_energy_and_motion": "Cd 36%, Ag 33%, Te 22%"}, {"frequency_cm-1": 128, "symmetry": "A′", "area_percent_of_strongest": null, "kinetic_energy_and_motion": "Te 79%"}, {"frequency_cm-1": 128, "symmetry": "A″", "area_percent_of_strongest": null, "kinetic_energy_and_motion": "Te 81%"}, {"frequency_cm-1": 138, "symmetry": "A′", "area_percent_of_strongest": null, "kinetic_energy_and_motion": "Te 52%, Ag 40%"}, {"frequency_cm-1": 141, "symmetry": "A″", "area_percent_of_strongest": null, "kinetic_energy_and_motion": "Te 58%, Cd 30%"}, {"frequency_cm-1": 144, "symmetry": "A″", "area_percent_of_strongest": null, "kinetic_energy_and_motion": "Te 56%, Ag 31%"}, {"frequency_cm-1": 145, "symmetry": "A′", "area_percent_of_strongest": null, "kinetic_energy_and_motion": "Te 65%, Cd 30%"}, {"frequency_cm-1": 152, "symmetry": "A′", "area_percent_of_strongest": null, "kinetic_energy_and_motion": "Te 58%, Se 28%"}, {"frequency_cm-1": 165, "symmetry": "A′", "area_percent_of_strongest": null, "kinetic_energy_and_motion": "Se 74%"}, {"frequency_cm-1": 173, "symmetry": "A″", "area_percent_of_strongest": null, "kinetic_energy_and_motion": "Se 55%, Ag 28%, Te 17%"}, {"frequency_cm-1": 214, "symmetry": "A″", "area_percent_of_strongest": null, "kinetic_energy_and_motion": "Ge 72%, Te 28%"}, {"frequency_cm-1": 215, "symmetry": "A′", "area_percent_of_strongest": null, "kinetic_energy_and_motion": "Ge 69%, Te 22%"}, {"frequency_cm-1": 245, "symmetry": "A′", "area_percent_of_strongest": null, "kinetic_energy_and_motion": "Ge 63%, Se 31%; stretches Ge–Se"}], "optical_modes_by_where_symmetry_allows_them": {"Raman and infrared": "12A′ + 9A″"}, "mean_electronic_permittivity": null}, "ground_state": {"method": "r²SCAN+rVV10", "program": "dft", "energy_above_hull_meV_per_atom": 27, "magnetic_order": "none"}, "notes_on_the_results": {"notes": ["In r²SCAN+rVV10 the crystal has almost no gap, so any laser would be in resonance.", "In r²SCAN+rVV10 the least direct gap is only 0.29 eV, under our limit of 0.3 eV, below which the response to a field may not be converged.", "In r²SCAN+rVV10 the least direct gap is only 0.29 eV, under our limit of 0.7 eV, below which a response of third order depends strongly on the gap, and may not be converged. So the lines' areas, the permittivity and any longitudinal frequency are unsettled, and nothing that rests on them counts as a value.", "Its lines under 50 cm⁻¹ aren't counted among the strongest, in the shares or in the efficiencies. They lie close to the laser's own line, and their areas go nearly as the inverse square of an unsure frequency. As calculated, and in percent of the strongest line above 50 cm⁻¹, those areas are 5 at 23, 122 at 26 and 6 at 34 cm⁻¹.", "By the unsettled areas, the line of largest area above 50 cm⁻¹, at 152 cm⁻¹ and of symmetry A′, has an efficiency of 121518 × 10⁻⁹ per cm and steradian, and 58% of the area of all the transverse lines above 50 cm⁻¹. Together, they have 207825 × 10⁻⁹ per cm and steradian.", "In the vibration at 152 cm⁻¹, with the largest move of an atom taken as 0.1 Å, the first-order changes of length include +0.05 Å for Ge–Se (2.40 Å long), +0.07 to +0.10 Å for Ge–Te (2.60 to 2.62 Å long), −0.04 Å for Ag–Se (2.61 Å long), −0.05 Å for Cd–Se (2.72 Å long), −0.04 to −0.02 Å for Ag–Te (2.73 to 2.78 Å long, and changing most at 2.78) and −0.06 to +0.04 Å for Cd–Te (2.84 to 2.85 Å long).", "For the three strongest lines above 50 cm⁻¹ by the unsettled areas, the sites with at least 15% of the kinetic energy are: Te2 (32%), Se (28%) and Te1 (26%) in the A′ line at 152 cm⁻¹; Te2 (48%), Cd (30%) and Te1 (18%) in the A′ line at 145 cm⁻¹; Cd (43%), Te2 (19%) and Ge (15%) in the A′ line at 57 cm⁻¹. An element's sites are numbered in the structure's order.", "With a least direct gap of only 0.29 eV in r²SCAN+rVV10, the Raman strengths are rough, and in our test a gap of 1.2 eV gave ZnO the wrong strongest line. They grow fast as a gap narrows, so any error in the gap shows in them, and a laser of 2.33 eV that is near the real gap, or above it, gives other strengths, by resonance.", "Polar modes are given at their transverse frequencies, with only the Raman area that is scattered within about 15 cm⁻¹ of those. Their longitudinal and oblique waves scatter at other frequencies, up to 254 cm⁻¹, and are left out of the lines, the total and the shares."]}, "run_times": {"this_property": ["r²SCAN+rVV10 finite-difference Γ-point phonons with their ground state (8 atoms, 180 k-points): 4.8 min on 16 vCPUs (Intel Xeon).", "r²SCAN+rVV10 finite-difference Γ-point phonons with their ground state (8 atoms, 720 k-points): 11 min on 16 vCPUs (AMD EPYC).", "r²SCAN DFPT permittivity and Born charges with their ground state (8 atoms, 180 k-points, 10×10×10 k-mesh for the field's response in a reduced basis): 8.8 min on 16 vCPUs (AMD EPYC).", "r²SCAN DFPT permittivity and Born charges with their ground state (8 atoms, 720 k-points, further k-points of its own for the field's response): 4.4 min on 16 vCPUs (AMD EPYC).", "r²SCAN DFPT Raman tensors and χ⁽²⁾ with their ground state (8 atoms, 48 k-points, 8×8×8 k-mesh for the density and further k-points of its own for the field's response): 62 min on 16 vCPUs (AMD EPYC).", "Together these used 24 vCPU-hours."]}}